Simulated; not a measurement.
{"formula": "Pd7SnP2Te2", "space_group": "I4/mmm", "property": "Mössbauer parameters", "of": {"nucleus": "119Sn"}, "method": {"name": "r²SCAN", "program": "dft", "known_error": "In our tests its isomer shifts missed 27 measured ones by 0.12 mm/s on average, and its splittings were typically a quarter off, and too large for tin(II)."}, "notes": ["The parameters are for atoms at rest. Velocities are for the γ ray of 23.87 keV. The splitting has the sign of eQVzz, for the excited level's tabulated quadrupole moment Q of −132 mb (Stone, IAEA, INDC(NDS)-0833, 2021).", "The isomer shift is against CaSnO₃ or SnO₂, from the density at the nucleus by a straight line that is fitted to the measured shifts of 27 sites. How well it ranks similar crystals hasn't been tested.", "Spin–orbit coupling is left out, which can move the gradients at and beside Sn and Te. In our tests it moved some heavy elements' by next to nothing, and Bi's in Bi₂Se₃ by over half."], "structure": {"cell": {"a": 3.94, "c": 28.702}, "sites": [["Pd", "2a", 0, 0, 0], ["Pd", "4e", 0, 0, 0.198], ["Pd", "8g", 0, 0.5, 0.0735], ["Sn", "2b", 0, 0, 0.5], ["P", "4e", 0, 0, 0.118], ["Te", "4e", 0, 0, 0.2926]], "relaxed_in": "r²SCAN", "starting_structure": "a calculated one from the Alexandria database"}, "values": {"sites": {"Sn": {"isomer_shift_mm_per_s": 1.67, "quadrupole_splitting_mm_per_s": -0.43, "Vzz_1e21_V_per_m2": 5.19, "asymmetry": 0, "Vzz_axis": "along c"}}}, "ground_state": {"method": "r²SCAN", "program": "dft", "energy_above_hull_meV_per_atom": 38, "magnetic_order": "none"}, "notes_on_the_results": {"notes": ["By Löwdin's projections, Sn's valence shell holds 1.44 s and 2.69 p electrons, of which the p orbital along the axis of Vzz holds 0.89 electrons, and the two across it 0.90 each on average. These counts move charge from anions to cations, so they compare only between sites with like neighbours, and to about 0.03 electron. In our tests an imbalance of under 0.2 electron followed the gradient poorly. In a few test crystals an s electron was worth about +3.6 mm/s of shift, and a p electron −0.4."]}, "run_times": {"this_property": ["r²SCAN single point with electric field gradients (12 atoms, 1,024 k-points): 16 s on 16 vCPUs (AMD EPYC).", "r²SCAN single point with electric field gradients (12 atoms, 400 k-points): 21 s on 4 vCPUs (AMD EPYC).", "r²SCAN single point (12 atoms, 400 k-points): 33 s on 4 vCPUs (AMD EPYC).", "Together these used 7.9 vCPU-minutes."]}}